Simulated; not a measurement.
{"formula": "Zr3Ag4", "space_group": "I4/mmm", "property": "plasma frequency and Fermi velocity", "method": {"name": "r²SCAN", "program": "The DFT code and BoltzTraP2 26.3.1", "known_error": "In our tests on 28 metals, its plasma frequencies missed the measured ones by 13% in the median and were mostly too high, most of all in the magnets Fe and FeSn, at 1.7 and 2.6 times the measured."}, "notes": ["BoltzTraP2 interpolated the bands from 210 irreducible k-points. The sums over the Fermi surface are at 300 K, without spin–orbit coupling. The plasma frequency is Drude's, unscreened. All electrons are taken to have one mean free path λ, which isn't calculated. Correlations that make electrons heavier are left out.", "These are the figures of the magnetic order that is given, and can change much with that order.", "The remaining notes are on the crystal's structure and ground state.", "r²SCAN can give a metal moments that are too large, or that the real one lacks, and can choose the wrong order."], "caution": "The crystal's structure or ground state is in some doubt; see the notes after the results.", "values": {"plasma_frequency_eV": 3.31, "rms_fermi_velocity_1e5_m_per_s": 4.54, "resistivity_times_mean_free_path_1e-16_ohm_m2": 21.3, "lowest_plasma_frequency_eV": 2.28, "highest_plasma_frequency_eV": 3.72, "resistivity_times_mean_free_path_along_best_axis_1e-16_ohm_m2": 16.9, "resistivity_times_mean_free_path_along_worst_axis_1e-16_ohm_m2": 44.5}, "structure": {"cell": {"a": 3.505, "c": 22.256}, "sites": [["Zr", "2a", 0, 0, 0], ["Zr", "4e", 0, 0, 0.2925], ["Ag", "4e", 0, 0, 0.1359], ["Ag", "4e", 0, 0, 0.4293]], "relaxed_in": "r²SCAN", "starting_structure": "a calculated one, made by putting other elements into a structure from the Materials Project or the Crystallography Open Database and relaxing it with the learned potential PET-OMat"}, "ground_state": {"method": "r²SCAN", "program": "dft", "energy_above_hull_meV_per_atom": 9, "magnetic_order": "antiferromagnetic", "kind_of_order_is_decided_in_this_method": false}, "notes_on_the_results": {"notes": ["The plasma frequency is 3.72 eV in the ab plane and 2.28 along c, with a root mean square of 3.31. On their own k-mesh, these sums have 0.40 states per eV and atom at the Fermi level.", "The resistivity times λ is 16.9 × 10⁻¹⁶ Ω m² in the ab plane and 44.5 along c, with a harmonic mean of 21.3.", "The remaining notes are on the crystal's structure and ground state.", "The magnetic order is undecided, since the lowest states are too close to rank with confidence."]}, "run_times": {"this_property": ["r²SCAN single point with band energies, 5 runs (14 atoms, 392 k-points, spin-polarised): from 24 s (bands at 56 k-points) to 86 s (bands at 320 k-points) on 16 vCPUs (AMD EPYC), summing to 4.4 min.", "BoltzTraP2, band interpolation and Boltzmann transport, 3 runs (14 atoms, 14 bands): from 5 s (210 irreducible k-points) to 6 s (100 irreducible k-points) on 4 vCPUs (AMD EPYC), summing to 17 s.", "Together these used 72 vCPU-minutes."]}}